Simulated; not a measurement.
{"formula": "Ca2Pd3PtSi4", "space_group": "P-4m2", "property": "orbital make-up of the electronic states", "method": {"name": "r²SCAN, with Löwdin's projections of the states", "program": "our DFT code", "known_error": "In our tests on 61 crystals, our DFT code and VASP agreed within 0.05 eV on a centre and 1 point on a share nine times in ten, but another choice of orbitals often changes a share by 10 to 60% of itself, and typically moves a centre by 0.1 eV, or by 0.3 for an early metal's d and 0.7 for a metal's p."}, "notes": ["Our DFT code projects the states on free atoms' orbitals, made orthogonal by Löwdin's method, and our own script averages over energy, so counts and shares are approximate.", "A shell's centre is the mean energy of the middle 80% of its filled states, over all its element's atoms, and its marks are the means around their 10% and 90% points. Its count includes its share of the bonds, so a formally empty shell has one too.", "Energies are from the Fermi level, and states are counted down to −12 eV, or −17 for Si 3p. A shell may have gaps between its marks, so its centre is a mean and needn't be a level. Weight in a distant band can pull a mark far out, and the centre too.", "Densities of states are of both spins, and are converged to about 5%, except beside narrow peaks and in dips. Those at the Fermi level are averaged over about 0.1 eV, so beside a steep edge they take in its tail.", "The rest of the states lies in shells that aren't named, such as most elements' outer s, or in no orbital, as between the atoms. Most metals' empty p shells aren't projected on, so their neighbours' counts and shares take in part of that weight.", "The empty d shell of Ca is projected on for the shares, and not for the counts.", "The d shell of Ca is wide enough to take in part of the neighbours' states, so its weight at the Fermi level can be too high.", "These states are calculated without spin–orbit coupling, which would split Pt 5d."], "values": {"filled_shells": {"Pd 4d": {"electrons_per_atom": 9.3, "centre_eV": -4.21, "lower_mark_eV": -6.0, "upper_mark_eV": -2.3}, "Pt 5d": {"electrons_per_atom": 9.0, "centre_eV": -4.28, "lower_mark_eV": -6.2, "upper_mark_eV": -2.2}, "Si 3p": {"electrons_per_atom": 3.1, "centre_eV": -3.6, "lower_mark_eV": -6.6, "upper_mark_eV": -0.5}}, "states_at_the_fermi_level_per_eV_per_atom": 0.42, "mean_states_per_eV_per_atom_in_ranges_from_the_fermi_level": {"−1.5 to 0 eV": 0.43, "−0.3 to 0 eV": 0.45, "0 to 0.3 eV": 0.38, "0 to 1.5 eV": 0.36}, "shares_at_the_fermi_level_percent": {"Si 3p": 42, "Ca 3d": 17, "Pd 4d": 16, "Pt 5d": 11, "the rest": 14}, "states_at_the_fermi_level_per_eV_per_atom_of_its_element": {"Ca 3d": 0.36, "Pd 4d": 0.23, "Pt 5d": 0.45, "Si 3p": 0.43}}, "structure": {"cell": {"a": 4.155, "c": 10.085}, "sites": [["Ca", "2g", 0, 0.5, 0.2537], ["Pd", "1a", 0, 0, 0], ["Pd", "2g", 0, 0.5, 0.6291], ["Pt", "1b", 0.5, 0.5, 0], ["Si", "1c", 0.5, 0.5, 0.5], ["Si", "1d", 0, 0, 0.5], ["Si", "2g", 0, 0.5, 0.8713]], "relaxed_in": "r²SCAN", "starting_structure": "a calculated one from the Alexandria database"}, "ground_state": {"method": "r²SCAN", "program": "our DFT code", "energy_above_hull_meV_per_atom": 53, "magnetic_order": "none"}, "notes_on_the_results": {"notes": ["Within 1.5 eV of the Fermi level the density of states, per eV and atom and averaged over about 0.1 eV, is highest (0.51) at −0.75 eV. Within 1.5 eV of the Fermi level it is lowest (0.24) at +1.45 eV."]}, "run_times": {"this_property": ["Our DFT code, r²SCAN single point with density of states, 2 runs (10 atoms, 324 k-points, 1,792-point k-mesh for the density of states): 24 to 27 s each on 16 vCPUs (AMD EPYC).", "Of these, the runs added for the analysis of the shells (methods run: r²SCAN) used 6.4 vCPU-minutes.", "Of these, the runs added for the analysis of the Fermi level (methods run: r²SCAN) used 7.2 vCPU-minutes.", "A calculation may also rest on runs that weren't added for it."]}}